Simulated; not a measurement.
{"formula": "Cr4ZnGeC2", "space_group": "P-6m2", "property": "plasma frequency and Fermi velocity", "method": {"name": "r²SCAN", "program": "The DFT code and BoltzTraP2 26.3.1", "known_error": "In our tests on 28 metals, its plasma frequencies missed the measured ones by 13% in the median and were mostly too high, most of all in the magnets Fe and FeSn, at 1.7 and 2.6 times the measured."}, "notes": ["BoltzTraP2 interpolated the bands from 208 irreducible k-points. The sums over the Fermi surface are at 300 K, without spin–orbit coupling. The plasma frequency is Drude's, unscreened. All electrons are taken to have one mean free path λ, which isn't calculated. Correlations that make electrons heavier are left out.", "These are the figures of the magnetic order that is given, and can change much with that order.", "The remaining notes are on the crystal's structure and ground state.", "r²SCAN puts the magnetic metals Cr, Fe and Co too low in energy beside many of their compounds, so one that has been made can seem unstable, most of all where that element is among its competing phases.", "r²SCAN can give a metal moments that are too large, or that the real one lacks, and can choose the wrong order."], "structure": {"cell": {"a": 2.988, "c": 12.426}, "sites": [["Cr", "2g", 0, 0, 0.3383], ["Cr", "2h", "1/3", "2/3", 0.1721], ["Zn", "1a", 0, 0, 0], ["Ge", "1d", "1/3", "2/3", 0.5], ["C", "2i", "2/3", "1/3", 0.2554]], "relaxed_in": "r²SCAN", "starting_structure": "a calculated one from the Open Quantum Materials Database"}, "values": {"plasma_frequency_eV": 2.89, "rms_fermi_velocity_1e5_m_per_s": 2.93, "resistivity_times_mean_free_path_1e-16_ohm_m2": 21.4, "lowest_plasma_frequency_eV": 1.25, "highest_plasma_frequency_eV": 3.43, "resistivity_times_mean_free_path_along_best_axis_1e-16_ohm_m2": 15.7, "resistivity_times_mean_free_path_along_worst_axis_1e-16_ohm_m2": 79.5, "spin_polarisation_of_current_percent": 14}, "ground_state": {"method": "r²SCAN", "program": "dft", "energy_above_hull_meV_per_atom": 47, "magnetic_order": "ferrimagnetic"}, "notes_on_the_results": {"notes": ["The plasma frequency is 3.43 eV in the ab plane and 1.25 along c, with a root mean square of 2.89.", "The resistivity times λ is 15.7 × 10⁻¹⁶ Ω m² in the ab plane and 79.5 along c, with a harmonic mean of 21.4.", "The mean plasma frequency is 2.19 eV for the majority spin and 1.89 eV for the minority spin, which add in squares. In these sums the two spins have 0.14 and 0.31 states per eV and atom, with root-mean-square velocities of 3.99 and 2.30 × 10⁵ m/s. With one relaxation time, the current's spin polarisation is 14%, in favour of the majority spin."]}, "run_times": {"this_property": ["r²SCAN single point with band energies, 3 runs (8 atoms, 1,156 k-points, spin-polarised): from 14 s (bands at 90 k-points) to 29 s (bands at 320 k-points) on 16 vCPUs (AMD EPYC), summing to 61 s.", "BoltzTraP2, band interpolation and Boltzmann transport, 2 runs (8 atoms, 10 bands): 6 s (90 irreducible k-points) and 6 s (208 irreducible k-points) on 4 vCPUs (AMD EPYC).", "Together these used 17 vCPU-minutes."]}}